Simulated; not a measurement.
{"formula": "RhAsTe", "space_group": "P2_13", "property": "band gap", "method": {"name": "HSE06, without phonons or spin–orbit coupling, but for the values that name the coupling", "program": "dft"}, "notes": ["HSE06's band edges were sought on its k-mesh, at points where the ground state's bands lie at or near their edges, and where its own levels pointed to a narrower gap. So a place that symmetry doesn't fix is usually taken from those bands, and is only rough.", "The change that spin–orbit coupling makes to the gap is from HSE06 made self-consistent with it.", "Coordinates of k are in the reciprocal axes of the conventional cell."], "caution": "The crystal's structure or ground state is in some doubt; see the notes after the results.", "structure": {"cell": {"a": 6.204}, "sites": [["Rh", "4a", 0.2608, 0.2608, 0.2608], ["As", "4a", 0.8721, 0.8721, 0.8721], ["Te", "4a", 0.6281, 0.6281, 0.6281]], "relaxed_in": "r²SCAN", "starting_structure": "a calculated one from the Alexandria database"}, "values": {"band_gap_eV": 1.02, "gap_type": "indirect", "valence_top_at": "near k = (0.37, 0.35, 0)", "conduction_bottom_at": "near k = (0.08, 0.08, 0.08)", "least_direct_gap_eV": 1.38, "least_direct_gap_at": "near k = (0.25, 0.03, 0.07)", "band_gap_with_spin_orbit_eV": 0.97, "least_direct_gap_with_spin_orbit_eV": 1.34}, "ground_state": {"method": "r²SCAN", "program": "dft", "energy_above_hull_meV_per_atom": 8, "band_gap_eV": 0.71, "band_gap_with_spin_orbit_eV": 0.67, "magnetic_order": "none"}, "notes_on_the_results": {"notes": ["The remaining notes are on the crystal's structure and ground state.", "The crystal lies 8 meV per atom above another structure of this formula, one built by analogy in space group Pbca."], "on_the_method": {"known_error": "In our tests on 13 compounds of Ru, Rh or Os without moments, to which it gave under 2.3 eV, HSE06's gap was always wider than the measured one, by 0.35 eV on average."}}, "run_times": {"this_property": ["HSE06 single point with band energies, 2 runs (12 atoms): 34 s (3×3×3 k-mesh, bands at 3 k-points) and 61 s (54 k-points, bands at 4 k-points) on 16 vCPUs (AMD EPYC).", "HSE06 single point (12 atoms, 54 k-points): 32 s on 16 vCPUs (AMD EPYC).", "HSE06+SOC single point with band energies (12 atoms, 3×3×3 k-mesh, bands at 3 k-points): 3.1 min on 32 vCPUs (AMD EPYC).", "Together these used 2.2 vCPU-hours."]}}